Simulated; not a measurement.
{"formula": "MnNi5Rh2", "space_group": "Pbam", "property": "magnetic ground state among collinear orders", "method": {"name": "r²SCAN", "program": "dft", "known_error": "On metals of V to Ni other than oxides and halides in our tests, it told rightly whether a magnet has a net moment or is an antiferromagnet in 82 of 96, made strong magnets' net moments 14% too large on average, and gave moments to 13 of 22 that have no magnetic order. Its competing phases and elements may have used any of our builds. Put on one zero, their energies agreed within 0.13 meV per atom in nine of ten, but about one magnetic run in fifty ended in another state."}, "notes": ["The moments are spins alone, and a site's is that within a sphere whose radius is about 0.4 of its atom's shortest bond.", "A label such as Ni1 counts that element's sites, in the structure's order.", "Moments that are too large can reverse the polarisation's sign, as they do in iron.", "In our tests r²SCAN made most magnetic metals' net moments too large, a few by over half. A weak moment can be several times too large, and even a large one may not be real."], "caution": "Some of these results are doubtful; see the notes after them.", "values": {"magnetic_order": "ferromagnetic", "kind_of_order_is_decided_in_this_method": true, "net_moment_μB_per_formula_unit": 8.97, "magnetisation_T": 1.1, "site_moments_μB": {"Mn": 3.58, "Ni1": 0.85, "Ni2": 0.91, "Ni3": 0.87, "Rh": 0.66}, "spin_polarisation_at_fermi_level_percent": -51, "list_of_orders": [{"order": "parallel spins", "energy_meV_per_magnetic_atom": 0}, {"order": "spins opposed in all of the Mn–Mn pairs at 3.59 Å, all at 5.13 Å and half at 5.75 Å", "energy_meV_per_magnetic_atom": 17.6}, {"order": "spins opposed in half of the Mn–Mn pairs at 3.59 Å, none at 5.13 Å and none at 5.75 Å", "energy_meV_per_magnetic_atom": 27}, {"order": "spins opposed in none of the Mn–Mn pairs at 3.59 Å, none at 5.13 Å and half at 5.75 Å", "energy_meV_per_magnetic_atom": 28}]}, "structure": {"cell": {"a": 5.128, "b": 10.299, "c": 3.594}, "sites": [["Mn", "2a", 0, 0, 0], ["Ni", "2c", 0, 0.5, 0], ["Ni", "4g", 0.0031, 0.2501, 0], ["Ni", "4h", 0.2457, 0.626, 0.5], ["Rh", "4h", 0.2536, 0.8721, 0.5]], "relaxed_in": "r²SCAN", "starting_structure": "a calculated one from the Alexandria database"}, "ground_state": {"method": "r²SCAN", "program": "dft", "energy_above_hull_meV_per_atom": 49}, "notes_on_the_results": {"notes": ["By their coarse meshes of k-points, the list's energies can be several meV off.", "The polarisation is averaged over about 0.1 eV, and is negative since it favours the minority spin.", "This is the lowest state found from 11 collinear starts. The list's distances and energies, per Mn or Ni atom, are from rougher runs with fewer k-points, on the structure relaxed from parallel spins. With the two compared states relaxed and with the full k-points, the best other state lies 14.1 meV per Mn or Ni atom higher. The best other state turns over less often than the simplest orders do, as with two layers up and two down, or unevenly, as with one spin in four. Against parallel spins, the lowest of the simplest lies at +46 meV per Mn or Ni atom with the full k-points. The list leaves out further states, from +38 up."]}}